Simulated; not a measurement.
{"material": "amorphous SiO₂/largely crystalline HfO₂ with an oxide layer of 75% Tb and 25% Ti", "family": "dipole layers between amorphous silica and largely crystalline hafnia", "design": {"dopant": "Ti", "codopant": "Tb", "share": 75}, "added_cations_1e14_per_cm2": {"Tb": 5.44, "Ti": 1.81}, "method": "Learned potentials made this structure. NEP89 quenched the two films, and PET-MAD relaxed them, and then, with every mass set to 25 u, melted the middle of the stack at 5000 K, held it at 3200 K for 4.5 ps, cooled it to 1400 K in 9 ps and then to 100 K, and relaxed it. r²SCAN in our DFT code at 500 eV (PAW, Γ point, dipole correction) then relaxed it for up to 12 steps, towards 0.12 eV/Å. Atoms tagged 0 stayed where the potentials put them, and those tagged 2 moved as one body. The undoped stacks' and crystalline oxides' values were calculated beforehand in our DFT code, with the same PAW files. A threshold shift is the vacuum step of a blank, which is the same stack with a layer of HfO₂, less this stack's. The learned potential is poor for open 4f shells, so it melted Y in place of Tb, and only the DFT relaxation tells the two apart. There Tb is trivalent, with its 4f electrons held in the core, so their levels are left out of the gap.", "check_against_measurements": "This method missed its check: for six elements, differences between mean shifts were 0.32 V off, where 0.25 was allowed and predicting no change gives 0.44. That supports a large change's direction, and not its size. The other quantities are unchecked. No measured shift was compared for Tb. Measured with Ti alone, in other stacks: about +0.25 V for 1 nm of its oxide (Maeng et al., Applied Physics Letters 96, 082905, 2010).", "limits": "There is no silicon channel, gate metal or fixed charge, and the layer was put at the interface by hand. The potentials have no explicit long-range electrostatics. PET-MAD's energies favour large dipoles more than r²SCAN's do, so it probably exaggerates differences between layers. The slab's free faces can set its gap. The melt's height is fixed by an assumed volume for each oxide, which the added thickness mostly repeats.", "note": "This is one small glass. Its step scatters from glass to glass by 0.6 to 1.2 V, depending on the layer, so only the mean of many is a prediction. A state's shares are as our DFT code divides it among the atoms, and another division would give other shares.", "caution": "Some of these results are doubtful; see the notes after them.", "zero_of_the_shifts": "The blank only adds HfO₂ to HfO₂, which should shift nothing, yet its vacuum step lies 0.26 ± 0.05 V from that of the stack with no layer, for an unknown cause. So the zero of these shifts is unsure by about that much, and those from the blank were mostly more negative than the measured ones. This layer's mean shift is negative from the blank and positive from the stack with no layer, so the calculation doesn't show which way it moves a threshold.", "threshold_shift_of_all_cells_V": {"mean": -0.257, "standard_error": 0.068, "cells": 128, "mean_from_the_stack_with_no_layer": 0.008}, "r2SCAN": {"vacuum_step_hafnia_less_silica_eV": -1.031, "slab_gap_eV": 2.659, "highest_filled_state_shares": {"Si": 0.0, "O": 0.95, "Hf": 0.04, "Tb": 0.01, "Ti": 0.0}, "lowest_empty_state_shares": {"Si": 0.01, "O": 0.22, "Hf": 0.01, "Tb": 0.03, "Ti": 0.73}, "threshold_shift_V": -0.342, "largest_force_left_eV_per_angstrom": 0.098, "dopants": {"Tb": {"effective_coordination_number": 4.94, "oxygen_bond_angstrom": 2.275, "share_of_its_oxygens_on_Si": 0.43, "share_of_its_oxygens_on_Hf": 0.6}, "Ti": {"effective_coordination_number": 4.33, "oxygen_bond_angstrom": 1.86, "share_of_its_oxygens_on_Si": 0.5, "share_of_its_oxygens_on_Hf": 0.5}}, "Si_O_Si_bridges": 41, "oxygens_on_one_Si": 14, "O_O_bonds": 0}, "structure_from_the_learned_potentials": {"cell_angstrom": [10.5, 10.5, 29.0], "elements": "Si Si Si O Si O Si O O O O Si Si Si Si O O Si O Si Si O O Si O Si O O Si O O Si O Si O Si Si O Si Si Si O O O O O O O O Si O O O O Si O O O O O O O O O O O O O O O O O O Hf Hf O O O O O O O O O Hf O O O O O O O O Hf O O O Hf O Hf O O Hf O Hf Hf Hf O O O Hf O O Hf Hf O O Hf O O Hf Hf O O O Hf Hf O O Hf Hf O Hf O O O O Hf Hf O O Hf O O O Tb O O O Tb Tb Tb O Ti O Ti Tb O O Tb O O O O O", "tags": "101111000111011101011101101001101000010001110000010101001001000001010111211112112111222122212111221211221122222222112222112121111211212112121221111111111111111111111", "positions_angstrom": [[3.383, 6.5, 11.364], [4.583, 10.281, 6.082], [6.071, 5.72, 10.95], [0.103, 9.094, 9.982], [8.202, 7.762, 11.962], [8.49, 3.931, 9.982], [7.96, 3.932, 8.468], [3.571, 0.845, 5.325], [2.392, 4.998, 7.587], [3.718, 8.03, 11.789], [5.947, 6.73, 9.681], [9.406, 5.143, 16.291], [2.43, 1.911, 5.842], [4.229, 0.622, 11.33], [4.775, 3.122, 10.341], [3.31, 0.695, 9.981], [4.439, 0.126, 7.685], [2.794, 3.9, 12.502], [9.932, 1.533, 7.341], [8.576, 4.361, 11.52], [10.454, 9.434, 11.592], [6.559, 7.848, 11.918], [4.771, 2.489, 8.863], [5.16, 8.583, 12.399], [7.996, 3.025, 12.331], [3.667, 1.329, 8.487], [3.088, 6.36, 9.776], [2.744, 3.464, 5.413], [8.448, 7.494, 6.639], [1.633, 0.85, 14.834], [5.365, 9.945, 11.431], [3.612, 7.319, 6.37], [4.766, 5.816, 11.865], [7.721, 10.218, 5.901], [0.664, 5.128, 5.721], [2.115, 6.365, 8.418], [6.062, 6.389, 8.108], [3.956, 3.552, 13.559], [2.249, 4.91, 5.962], [8.604, 1.15, 8.194], [9.87, 1.815, 5.737], [5.886, 4.22, 10.355], [0.705, 8.28, 12.385], [8.907, 7.227, 10.529], [9.361, 3.34, 5.4], [0.924, 1.578, 5.272], [7.606, 2.42, 8.01], [9.434, 7.773, 7.917], [8.337, 8.736, 5.599], [10.025, 7.672, 9.405], [4.711, 6.505, 7.248], [3.336, 3.501, 10.981], [7.852, 10.403, 7.514], [8.743, 9.387, 11.876], [9.651, 4.77, 6.143], [9.295, 4.494, 7.716], [0.684, 6.545, 9.172], [6.132, 10.405, 5.556], [3.072, 6.178, 5.313], [8.791, 7.213, 13.316], [4.128, 8.732, 5.783], [7.008, 7.414, 7.333], [8.808, 6.131, 5.809], [6.715, 4.896, 8.098], [2.352, 7.602, 7.379], [2.343, 8.404, 15.641], [8.712, 0.802, 5.158], [5.372, 1.858, 11.221], [2.51, 1.845, 7.469], [8.678, 0.9, 9.775], [7.445, 5.535, 11.762], [1.461, 3.101, 12.939], [8.663, 1.668, 23.769], [6.305, 6.736, 19.754], [7.45, 10.398, 19.946], [4.826, 5.09, 20.158], [4.308, 0.948, 15.816], [8.633, 3.419, 21.814], [2.398, 6.737, 18.602], [10.055, 4.219, 17.404], [0.978, 8.654, 23.842], [6.308, 2.905, 15.322], [0.283, 1.758, 20.094], [5.097, 3.802, 17.738], [4.788, 5.156, 22.299], [8.667, 8.661, 23.778], [8.63, 10.408, 21.822], [3.001, 5.58, 16.405], [5.907, 3.41, 22.002], [3.417, 1.661, 23.781], [8.636, 6.918, 21.813], [5.731, 5.973, 15.367], [0.663, 6.913, 22.013], [6.562, 4.699, 16.461], [4.379, 1.834, 20.177], [2.369, 3.936, 18.929], [3.419, 8.652, 23.769], [7.377, 6.91, 23.395], [5.841, 0.214, 18.793], [10.043, 5.165, 22.3], [7.362, 1.858, 20.264], [7.496, 8.268, 19.321], [7.372, 3.414, 23.395], [3.384, 6.89, 21.821], [0.809, 7.08, 19.766], [3.884, 9.98, 19.373], [10.043, 8.66, 22.312], [3.378, 10.413, 21.824], [3.378, 3.401, 21.815], [3.417, 5.148, 23.775], [10.044, 1.662, 22.307], [0.976, 1.662, 23.837], [0.974, 5.162, 23.833], [7.375, 10.412, 23.403], [0.518, 10.326, 19.208], [7.393, 2.882, 17.914], [0.655, 3.412, 22.016], [2.128, 10.408, 23.412], [6.228, 8.658, 23.826], [0.656, 10.409, 22.029], [2.368, 2.47, 20.047], [6.096, 3.273, 19.517], [6.222, 5.161, 23.824], [6.937, 9.335, 16.421], [8.664, 5.169, 23.766], [3.743, 5.248, 18.236], [4.782, 1.83, 14.137], [4.959, 8.499, 20.239], [8.884, 10.487, 18.615], [2.127, 6.904, 23.406], [1.595, 6.892, 16.665], [3.895, 9.359, 17.499], [4.786, 1.662, 22.305], [0.651, 9.947, 17.267], [6.224, 1.667, 23.828], [2.039, 9.051, 19.734], [5.438, 6.557, 17.978], [4.795, 8.656, 22.302], [2.408, 10.269, 16.383], [5.902, 10.411, 22.018], [8.44, 4.265, 15.22], [2.127, 3.408, 23.404], [5.909, 6.906, 22.004], [10.12, 8.702, 20.218], [0.085, 6.008, 15.486], [7.531, 0.82, 11.525], [10.356, 5.318, 20.201], [6.716, 1.22, 13.657], [2.382, 0.907, 18.688], [9.21, 3.584, 19.267], [6.376, 0.931, 16.857], [0.228, 6.382, 13.244], [0.316, 0.434, 12.095], [7.927, 2.698, 14.172], [2.363, 5.549, 12.307], [0.674, 1.536, 13.538], [8.616, 8.422, 17.49], [8.186, 6.085, 16.892], [3.576, 0.837, 12.757], [5.195, 7.982, 15.962], [10.498, 7.265, 17.937], [7.332, 4.931, 19.663], [9.963, 4.802, 12.081], [9.467, 1.794, 14.312], [5.097, 8.82, 13.948]]}, "structure_after_r2SCAN": {"cell_angstrom": [10.5, 10.5, 29.0], "elements": "Si Si Si O Si O Si O O O O Si Si Si Si O O Si O Si Si O O Si O Si O O Si O O Si O Si O Si Si O Si Si Si O O O O O O O O Si O O O O Si O O O O O O O O O O O O O O O O O O Hf Hf O O O O O O O O O Hf O O O O O O O O Hf O O O Hf O Hf O O Hf O Hf Hf Hf O O O Hf O O Hf Hf O O Hf O O Hf Hf O O O Hf Hf O O Hf Hf O Hf O O O O Hf Hf O O Hf O O O Tb O O O Tb Tb Tb O Ti O Ti Tb O O Tb O O O O O", "tags": "101111000111011101011101101001101000010001110000010101001001000001010111211112112111222122212111221211221122222222112222112121111211212112121221111111111111111111111", "positions_angstrom": [[3.419, 6.514, 11.339], [4.583, 10.281, 6.082], [6.096, 5.716, 10.947], [0.142, 9.092, 9.929], [8.263, 7.78, 11.946], [8.494, 3.919, 9.972], [7.96, 3.932, 8.468], [3.571, 0.845, 5.325], [2.392, 4.998, 7.587], [3.77, 8.052, 11.714], [5.957, 6.732, 9.68], [9.545, 5.043, 16.219], [2.43, 1.911, 5.842], [4.252, 0.617, 11.314], [4.784, 3.12, 10.338], [3.32, 0.692, 9.977], [4.439, 0.126, 7.685], [2.829, 3.909, 12.482], [9.932, 1.533, 7.341], [8.58, 4.329, 11.509], [10.537, 9.424, 11.542], [6.627, 7.88, 11.873], [4.771, 2.489, 8.863], [5.212, 8.589, 12.336], [8.004, 2.983, 12.294], [3.667, 1.329, 8.487], [3.102, 6.356, 9.759], [2.744, 3.464, 5.413], [8.448, 7.494, 6.639], [1.67, 0.804, 14.764], [5.407, 9.954, 11.373], [3.612, 7.319, 6.37], [4.804, 5.848, 11.871], [7.721, 10.218, 5.901], [0.664, 5.128, 5.721], [2.115, 6.365, 8.418], [6.062, 6.389, 8.108], [4.007, 3.565, 13.516], [2.249, 4.91, 5.962], [8.604, 1.15, 8.194], [9.87, 1.815, 5.737], [5.885, 4.224, 10.349], [0.782, 8.248, 12.304], [8.929, 7.23, 10.51], [9.361, 3.34, 5.4], [0.924, 1.578, 5.272], [7.606, 2.42, 8.01], [9.434, 7.773, 7.917], [8.337, 8.736, 5.599], [10.046, 7.67, 9.39], [4.711, 6.505, 7.248], [3.341, 3.503, 10.958], [7.852, 10.403, 7.514], [8.836, 9.384, 11.867], [9.651, 4.77, 6.143], [9.295, 4.494, 7.716], [0.686, 6.528, 9.168], [6.132, 10.405, 5.556], [3.072, 6.178, 5.313], [8.839, 7.194, 13.29], [4.128, 8.732, 5.783], [7.008, 7.414, 7.333], [8.808, 6.131, 5.809], [6.715, 4.896, 8.098], [2.352, 7.602, 7.379], [2.441, 8.344, 15.511], [8.712, 0.802, 5.158], [5.386, 1.863, 11.222], [2.51, 1.845, 7.469], [8.715, 0.9, 9.764], [7.465, 5.51, 11.756], [1.498, 3.121, 12.938], [8.787, 1.584, 23.642], [6.42, 6.649, 19.648], [7.556, 10.324, 19.846], [4.925, 5.028, 20.037], [4.374, 0.919, 15.732], [8.757, 3.335, 21.687], [2.517, 6.639, 18.5], [10.189, 4.069, 17.286], [1.103, 8.57, 23.715], [6.371, 2.909, 15.231], [0.375, 1.681, 19.984], [5.205, 3.726, 17.619], [4.912, 5.073, 22.172], [8.791, 8.577, 23.651], [8.754, 10.324, 21.695], [3.172, 5.574, 16.28], [6.032, 3.326, 21.875], [3.542, 1.577, 23.654], [8.76, 6.835, 21.686], [5.906, 5.899, 15.209], [0.787, 6.829, 21.886], [6.677, 4.676, 16.391], [4.5, 1.769, 20.051], [2.511, 3.826, 18.785], [3.543, 8.568, 23.642], [7.501, 6.826, 23.268], [5.956, 0.126, 18.683], [10.167, 5.081, 22.173], [7.488, 1.784, 20.144], [7.602, 8.189, 19.237], [7.496, 3.33, 23.268], [3.508, 6.806, 21.694], [0.92, 6.987, 19.65], [3.992, 9.906, 19.261], [10.167, 8.576, 22.185], [3.502, 10.33, 21.697], [3.503, 3.317, 21.688], [3.541, 5.064, 23.648], [10.168, 1.578, 22.18], [1.1, 1.579, 23.71], [1.098, 5.079, 23.706], [7.499, 10.328, 23.276], [0.637, 10.246, 19.112], [7.487, 2.766, 17.79], [0.78, 3.328, 21.889], [2.252, 10.324, 23.285], [6.352, 8.574, 23.699], [0.781, 10.326, 21.902], [2.47, 2.407, 19.953], [6.194, 3.171, 19.392], [6.346, 5.077, 23.697], [7.025, 9.215, 16.329], [8.788, 5.085, 23.639], [3.867, 5.171, 18.114], [4.85, 1.847, 14.09], [5.068, 8.409, 20.108], [9.002, 10.402, 18.526], [2.251, 6.82, 23.279], [1.728, 6.837, 16.566], [4.001, 9.293, 17.381], [4.911, 1.578, 22.178], [0.775, 9.841, 17.174], [6.349, 1.583, 23.701], [2.158, 8.96, 19.617], [5.596, 6.44, 17.844], [4.919, 8.572, 22.175], [2.509, 10.191, 16.263], [6.026, 10.327, 21.891], [8.573, 4.191, 15.134], [2.251, 3.324, 23.276], [6.033, 6.823, 21.877], [10.238, 8.609, 20.094], [0.22, 5.91, 15.416], [7.548, 0.766, 11.518], [10.481, 5.216, 20.08], [6.768, 1.151, 13.653], [2.484, 0.828, 18.62], [9.304, 3.447, 19.167], [6.47, 0.825, 16.724], [0.289, 6.343, 13.194], [0.431, 0.421, 12.019], [7.989, 2.645, 14.136], [2.408, 5.556, 12.281], [0.736, 1.515, 13.476], [8.753, 8.36, 17.41], [8.34, 5.994, 16.826], [3.62, 0.82, 12.748], [5.277, 7.877, 15.857], [10.627, 7.166, 17.826], [7.426, 4.829, 19.536], [9.982, 4.765, 12.035], [9.519, 1.701, 14.214], [5.139, 8.817, 13.882]]}, "notes_on_the_results": {"known_limit": "Where our DFT code holds a lanthanide's 4f shell in the core, it uses pslibrary's PAW files with an added f projector. That projector was set by agreement with VASP, so a repeat in VASP isn't wholly independent. "}, "run_times": ["melt and quench of 2 cells with the learned potential PET-MAD, 64 runs (165 atoms): 2,053 to 5,616 s each on 4 vCPUs (AMD EPYC, Intel Xeon).", "r²SCAN relaxation in our DFT code, 128 runs (165 atoms): 130 to 933 s each on 16 vCPUs (AMD EPYC, Intel Xeon).", "HSE06 single point in our DFT code, 4 runs (165 atoms): 661 to 766 s each on 16 vCPUs (AMD EPYC)."]}